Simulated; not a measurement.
{"formula": "BaMnPdAs2", "space_group": "I-4m2", "property": "magnetic ground state among collinear orders", "method": {"name": "r²SCAN", "program": "dft", "known_error": "On metals of V to Ni other than oxides and halides in our tests, it told rightly whether a magnet has a net moment or is an antiferromagnet in 82 of 96, made strong magnets' net moments 14% too large on average, and gave moments to 13 of 22 that have no magnetic order. Its competing phases and elements may have used any of our builds. Put on one zero, their energies agreed within 0.13 meV per atom in nine of ten, but about one magnetic run in fifty ended in another state."}, "notes": ["The moments are spins alone, and a site's is that within a sphere whose radius is about 0.4 of its atom's shortest bond.", "Plain r²SCAN's moments in the antiferromagnetic metals that we tested were about right where the measured ones are large, but 1 to 2 μB too high where those are about 2 μB or less. Plain r²SCAN also gives moments, small or large, to many metals that have no magnetic order."], "caution": "Some of these results are doubtful; see the notes after them.", "structure": {"cell": {"a": 4.244, "c": 12.549}, "sites": [["Ba", "2a", 0, 0, 0], ["Mn", "2c", 0, 0.5, 0.25], ["Pd", "2d", 0, 0.5, 0.75], ["As", "4e", 0, 0, 0.3596]], "relaxed_in": "r²SCAN", "starting_structure": "a calculated one from the Alexandria database"}, "values": {"magnetic_order": "antiferromagnetic", "kind_of_order_is_decided_in_this_method": true, "net_moment_μB_per_formula_unit": 0.0, "site_moments_μB": {"Mn": [3.82, -3.82], "Pd": [0.11, -0.11], "As": [0.13, -0.13]}, "list_of_orders": [{"order": "the ground state's order (spins opposed in none of the Mn–Mn pairs at 4.20 Å and half at 7.08 Å)", "energy_meV_per_magnetic_atom": -7.7}, {"order": "spins opposed in none of the Mn–Mn pairs at 4.20 Å and all at 7.08 Å", "energy_meV_per_magnetic_atom": -1.0}, {"order": "parallel spins", "energy_meV_per_magnetic_atom": 0}, {"order": "spins opposed in 1/4 of the Mn–Mn pairs at 4.20 Å and 3/4 at 7.08 Å", "energy_meV_per_magnetic_atom": 2.0}, {"order": "spins opposed in all of the Mn–Mn pairs at 4.20 Å and half at 7.08 Å", "energy_meV_per_magnetic_atom": 57}]}, "ground_state": {"method": "r²SCAN", "program": "dft", "energy_above_hull_meV_per_atom": 48}, "notes_on_the_results": {"notes": ["By their coarse meshes of k-points, the list's energies can be several meV off.", "Spins are parallel out to 6.00 Å, and opposed in half of the Mn–Mn pairs at 6.95 Å and in none at 8.49 Å. The spins form (001) layers 6.3 Å apart, two up and two down.", "This is the lowest state found from six collinear starts. The list's distances and energies, per Mn, are from rougher runs with fewer k-points, on the structure relaxed from parallel spins. With the two compared states relaxed and with the full k-points, this state lies 12.4 meV per Mn below parallel spins. The list leaves out further states, from +29 up.", "In its magnetic order, a distortion shifts atoms by up to 0.03 Å, which is averaged out in the structure that is given."]}}